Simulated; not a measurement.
{"series": "H that takes the H off one passivated site (at H134, a dangling bond on N, backed by two Si) in a stack of Si₃N₄ on Si(001), by that H", "what_changes": "that H", "about": "These values are gathered from the members' own records, and the series may have further members that aren't given here. A pair of members is compared in the methods that have both. The methods disagree on it if two put it in opposite orders, each by more than any stated margin, and it's otherwise too close to tell if one is within that margin. Signs are counted likewise. A percentage is null where the mean size is within the margin. Agreement between methods doesn't show that they're right.", "quantities": [{"quantity": "the barrier from the start, in eV", "methods_and_checks": ["Plane-wave PAW DFT, with waves that fade out about a cutoff of 510 eV and end at 561, the one k-point (¼, ¼, ¼) and 0.01 eV of Gaussian smearing. A learned potential proposed each route, and r²SCAN and HSE06 each relaxed its ends and its elastic band, unless a member's note says otherwise. The other hybrids are single points on HSE06's path, and the other functionals on r²SCAN's. Each member has its own lowest route, so the partner atoms can differ, as well as what the series changes. A route has a start and an end. Each is this route's own local minimum, with the reactants or the products side by side, and their lowest form can lie well under it. A site alone was relaxed once from the clean stack's structure, with no search for lower forms. Against 10 measured activation energies of H₂'s reaction with dangling bonds and of the H's loss, with zero-point terms, HSE06 was 0.35 eV off on average (16% of their size). That missed our marks, but beat predicting no change between like cases. The others' mean misses were: HISS 0.36 eV (17%), r²SCAN 0.39 eV (18%). At the Si and Ge of a channel, its barriers counted from H₂ in the gas were on average 0.33 eV too low (21%), and its energies to free an H atom 0.48 eV too high (18%). Some of the measured barriers count from H₂ dissolved in the oxide, which could move that first error by 0.1 eV (6%) either way. Those are all in Si, SiGe, SiC or SiO₂, and no other material's, passivant's or step's energy was checked. For Si₃N₄ on Si(001), the HSE06 barrier for holes from Si into amorphous Si₃N₄, as a mean over its interfaces, is 0.43 eV (23%) under the median of 5 laboratories' measurements. For Si₃N₄ on Si(001), the HSE06 barrier for electrons from the valence edge of Si into amorphous Si₃N₄, as a mean over its interfaces, is 0.20 eV (6%) under one laboratory's measurement. At the nitride's K centre (a dangling bond on Si with three N behind it), HSE06 had the neutral's spin on that Si, as measured, at 6 of 6 sites, and the measured negative U at 2 of 6 sites (with no value at 1). The mean of its two levels was 1.22 eV too low (27% of the gap). This is no independent check. "], "members": [{"member": "H in a bond of the channel, with the charge +1", "note": "The step is N–H + H in a bond of the channel → bare N + H₂, in a cell of charge +1. In HSE06 N133 doesn't end bare, but bonded to Si117 too.", "HSE06": 2.61, "HISS": 2.75, "r²SCAN": 2.54}, {"member": "H in a bond of the channel, with the charge −1", "note": "The step is N–H + H in a bond of the channel → bare N + H₂, in a cell of charge −1. In HSE06 and r²SCAN H255 starts on Si191 alone, and not midway in a bond.", "HSE06": 2.33, "HISS": 2.5, "r²SCAN": 2.28}], "agreement": {"margin": 0.05, "all methods": {"on_each_member's_sign": {"agree": 2, "disagree": 0}, "on_each_pair's_order": {"agree": 1, "disagree": 0}}, "HISS against HSE06": {"on_each_member's_sign": {"agree": 2, "disagree": 0}, "on_each_pair's_order": {"agree": 1, "disagree": 0}, "mean_difference": 0.155, "mean_absolute_difference_as_percent_of_the_mean_size": 6.3, "mean_absolute_difference_in_changes_between_members_as_percent_of_their_mean_size": 10.7}, "r²SCAN against HSE06": {"on_each_member's_sign": {"agree": 2, "disagree": 0}, "on_each_pair's_order": {"agree": 1, "disagree": 0}, "mean_difference": -0.06, "mean_absolute_difference_as_percent_of_the_mean_size": 2.4, "mean_absolute_difference_in_changes_between_members_as_percent_of_their_mean_size": 7.1}}}, {"quantity": "the reverse barrier, in eV", "methods_and_checks": ["Plane-wave PAW DFT, with waves that fade out about a cutoff of 510 eV and end at 561, the one k-point (¼, ¼, ¼) and 0.01 eV of Gaussian smearing. A learned potential proposed each route, and r²SCAN and HSE06 each relaxed its ends and its elastic band, unless a member's note says otherwise. The other hybrids are single points on HSE06's path, and the other functionals on r²SCAN's. Each member has its own lowest route, so the partner atoms can differ, as well as what the series changes. A route has a start and an end. Each is this route's own local minimum, with the reactants or the products side by side, and their lowest form can lie well under it. A site alone was relaxed once from the clean stack's structure, with no search for lower forms. Against 10 measured activation energies of H₂'s reaction with dangling bonds and of the H's loss, with zero-point terms, HSE06 was 0.35 eV off on average (16% of their size). That missed our marks, but beat predicting no change between like cases. The others' mean misses were: HISS 0.36 eV (17%), r²SCAN 0.39 eV (18%). At the Si and Ge of a channel, its barriers counted from H₂ in the gas were on average 0.33 eV too low (21%), and its energies to free an H atom 0.48 eV too high (18%). Some of the measured barriers count from H₂ dissolved in the oxide, which could move that first error by 0.1 eV (6%) either way. Those are all in Si, SiGe, SiC or SiO₂, and no other material's, passivant's or step's energy was checked. For Si₃N₄ on Si(001), the HSE06 barrier for holes from Si into amorphous Si₃N₄, as a mean over its interfaces, is 0.43 eV (23%) under the median of 5 laboratories' measurements. For Si₃N₄ on Si(001), the HSE06 barrier for electrons from the valence edge of Si into amorphous Si₃N₄, as a mean over its interfaces, is 0.20 eV (6%) under one laboratory's measurement. At the nitride's K centre (a dangling bond on Si with three N behind it), HSE06 had the neutral's spin on that Si, as measured, at 6 of 6 sites, and the measured negative U at 2 of 6 sites (with no value at 1). The mean of its two levels was 1.22 eV too low (27% of the gap). This is no independent check. "], "members": [{"member": "H in a bond of the channel, with the charge +1", "note": "The step is N–H + H in a bond of the channel → bare N + H₂, in a cell of charge +1. In HSE06 N133 doesn't end bare, but bonded to Si117 too.", "HSE06": 1.27, "HISS": 1.36, "r²SCAN": 1.21}, {"member": "H in a bond of the channel, with the charge −1", "note": "The step is N–H + H in a bond of the channel → bare N + H₂, in a cell of charge −1. In HSE06 and r²SCAN H255 starts on Si191 alone, and not midway in a bond.", "HSE06": 0.57, "HISS": 0.66, "r²SCAN": 0.54}], "agreement": {"margin": 0.05, "all methods": {"on_each_member's_sign": {"agree": 2, "disagree": 0}, "on_each_pair's_order": {"agree": 1, "disagree": 0}}, "HISS against HSE06": {"on_each_member's_sign": {"agree": 2, "disagree": 0}, "on_each_pair's_order": {"agree": 1, "disagree": 0}, "mean_difference": 0.09, "mean_absolute_difference_as_percent_of_the_mean_size": 9.8, "mean_absolute_difference_in_changes_between_members_as_percent_of_their_mean_size": 0.0}, "r²SCAN against HSE06": {"on_each_member's_sign": {"agree": 2, "disagree": 0}, "on_each_pair's_order": {"agree": 1, "disagree": 0}, "mean_difference": -0.045, "mean_absolute_difference_as_percent_of_the_mean_size": 4.9, "mean_absolute_difference_in_changes_between_members_as_percent_of_their_mean_size": 4.3}}}, {"quantity": "the reaction energy, in eV", "methods_and_checks": ["Plane-wave PAW DFT, with waves that fade out about a cutoff of 510 eV and end at 561, the one k-point (¼, ¼, ¼) and 0.01 eV of Gaussian smearing. A learned potential proposed each route, and r²SCAN and HSE06 each relaxed its ends and its elastic band, unless a member's note says otherwise. The other hybrids are single points on HSE06's path, and the other functionals on r²SCAN's. Each member has its own lowest route, so the partner atoms can differ, as well as what the series changes. A route has a start and an end. Each is this route's own local minimum, with the reactants or the products side by side, and their lowest form can lie well under it. A site alone was relaxed once from the clean stack's structure, with no search for lower forms. Against 10 measured activation energies of H₂'s reaction with dangling bonds and of the H's loss, with zero-point terms, HSE06 was 0.35 eV off on average (16% of their size). That missed our marks, but beat predicting no change between like cases. The others' mean misses were: HISS 0.36 eV (17%), r²SCAN 0.39 eV (18%). At the Si and Ge of a channel, its barriers counted from H₂ in the gas were on average 0.33 eV too low (21%), and its energies to free an H atom 0.48 eV too high (18%). Some of the measured barriers count from H₂ dissolved in the oxide, which could move that first error by 0.1 eV (6%) either way. Those are all in Si, SiGe, SiC or SiO₂, and no other material's, passivant's or step's energy was checked. For Si₃N₄ on Si(001), the HSE06 barrier for holes from Si into amorphous Si₃N₄, as a mean over its interfaces, is 0.43 eV (23%) under the median of 5 laboratories' measurements. For Si₃N₄ on Si(001), the HSE06 barrier for electrons from the valence edge of Si into amorphous Si₃N₄, as a mean over its interfaces, is 0.20 eV (6%) under one laboratory's measurement. At the nitride's K centre (a dangling bond on Si with three N behind it), HSE06 had the neutral's spin on that Si, as measured, at 6 of 6 sites, and the measured negative U at 2 of 6 sites (with no value at 1). The mean of its two levels was 1.22 eV too low (27% of the gap). This is no independent check. "], "members": [{"member": "H in a bond of the channel, with the charge +1", "note": "The step is N–H + H in a bond of the channel → bare N + H₂, in a cell of charge +1. In HSE06 N133 doesn't end bare, but bonded to Si117 too.", "HSE06": 1.34, "HISS": 1.4, "r²SCAN": 1.33}, {"member": "H in a bond of the channel, with the charge −1", "note": "The step is N–H + H in a bond of the channel → bare N + H₂, in a cell of charge −1. In HSE06 and r²SCAN H255 starts on Si191 alone, and not midway in a bond.", "HSE06": 1.76, "HISS": 1.84, "r²SCAN": 1.74}], "agreement": {"margin": 0.05, "all methods": {"on_each_member's_sign": {"agree": 2, "disagree": 0}, "on_each_pair's_order": {"agree": 1, "disagree": 0}}, "HISS against HSE06": {"on_each_member's_sign": {"agree": 2, "disagree": 0}, "on_each_pair's_order": {"agree": 1, "disagree": 0}, "mean_difference": 0.07, "mean_absolute_difference_as_percent_of_the_mean_size": 4.5, "mean_absolute_difference_in_changes_between_members_as_percent_of_their_mean_size": 4.8}, "r²SCAN against HSE06": {"on_each_member's_sign": {"agree": 2, "disagree": 0}, "on_each_pair's_order": {"agree": 1, "disagree": 0}, "mean_difference": -0.015, "mean_absolute_difference_as_percent_of_the_mean_size": 1.0, "mean_absolute_difference_in_changes_between_members_as_percent_of_their_mean_size": 2.4}}}]}